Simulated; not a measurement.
{"formula": "CuNiMnTe3", "space_group": "P2_1/m", "property": "orbital make-up of the electronic states", "method": {"name": "r²SCAN+rVV10, with Löwdin's projections of the states", "program": "our DFT code", "known_error": "In our tests on 61 crystals, our DFT code and VASP agreed within 0.05 eV on a centre and 1 point on a share nine times in ten, but another choice of orbitals often changes a share by 10 to 60% of itself, and typically moves a centre by 0.1 eV, or by 0.3 for an early metal's d and 0.7 for a metal's p."}, "notes": ["Our DFT code projects the states on free atoms' orbitals, made orthogonal by Löwdin's method, and our own script averages over energy, so counts and shares are approximate.", "A shell's centre is the mean energy of the middle 80% of its filled states, over all its element's atoms, and its marks are the means around their 10% and 90% points. Its count includes its share of the bonds, so a formally empty shell has one too.", "Energies are from the Fermi level, and states are counted down to −12 eV, or −17 for Te 5s and Te 5p. A shell may have gaps between its marks, so its centre is a mean and needn't be a level. Weight in a distant band can pull a mark far out, and the centre too.", "Densities of states are of both spins, and are converged to about 5%, except beside narrow peaks and in dips. Those at the Fermi level are averaged over about 0.1 eV, so beside a steep edge they take in its tail.", "The rest of the states lies in shells that aren't named, such as most elements' outer s, or in no orbital, as between the atoms. Most metals' empty p shells aren't projected on, so their neighbours' counts and shares take in part of that weight.", "These states are calculated without spin–orbit coupling, which would split Te 5p.", "The remaining notes are on the crystal's structure and ground state.", "r²SCAN+rVV10 can give a metal moments that are too large, or that the real one lacks, and can choose the wrong order."], "caution": "The crystal's structure or ground state is in some doubt; see the notes after the results.", "structure": {"cell": {"a": 7.436, "b": 3.78, "c": 10.135, "beta": 103.91}, "sites": [["Cu", "2e", 0.0424, 0.25, 0.4266], ["Ni", "2e", 0.5803, 0.25, 0.0814], ["Mn", "2e", 0.2231, 0.25, 0.7029], ["Te", "2e", 0.5828, 0.25, 0.8324], ["Te", "2e", 0.7162, 0.25, 0.4902], ["Te", "2e", 0.9309, 0.25, 0.1639]], "relaxed_in": "r²SCAN+rVV10", "starting_structure": "a calculated one from the Open Quantum Materials Database"}, "values": {"filled_shells": {"Cu 3d": {"electrons_per_atom": 9.7, "centre_eV": -3.24, "lower_mark_eV": -4.5, "upper_mark_eV": -1.9}, "Ni 3d": {"electrons_per_atom": 8.8, "centre_eV": -2.08, "lower_mark_eV": -3.7, "upper_mark_eV": -0.7}, "Mn 3d": {"electrons_per_atom": 5.6, "centre_eV": -3.16, "lower_mark_eV": -4.6, "upper_mark_eV": -1.2}, "Te 5s": {"electrons_per_atom": 1.9, "centre_eV": -11.53, "lower_mark_eV": -12.5, "upper_mark_eV": -7.0}, "Te 5p": {"electrons_per_atom": 4.5, "centre_eV": -3.18, "lower_mark_eV": -5.5, "upper_mark_eV": -0.7}}, "states_at_the_fermi_level_per_eV_per_atom": 0.44, "mean_states_per_eV_per_atom_in_ranges_from_the_fermi_level": {"−1.5 to 0 eV": 0.82, "−0.3 to 0 eV": 0.51, "0 to 0.3 eV": 0.48, "0 to 1.5 eV": 0.39}, "shares_at_the_fermi_level_percent": {"Te 5p": 50, "Ni 3d": 30, "Mn 3d": 9, "Cu 3d": 4, "Te 5s": 1, "the rest": 5}, "states_at_the_fermi_level_per_eV_per_atom_of_its_element": {"Cu 3d": 0.11, "Ni 3d": 0.8, "Mn 3d": 0.24, "Te 5s": 0.009, "Te 5p": 0.44}}, "ground_state": {"method": "r²SCAN+rVV10", "program": "our DFT code", "energy_above_hull_meV_per_atom": 71, "magnetic_order": "ferrimagnetic", "kind_of_order_is_decided_in_this_method": false}, "notes_on_the_results": {"notes": ["Within 1.5 eV of the Fermi level the density of states, per eV and atom and averaged over about 0.1 eV, is highest (1.18) at −1.40 eV. Within 1.5 eV of the Fermi level it is lowest (0.23) at +1.10 eV.", "The remaining notes are on the crystal's structure and ground state.", "The magnetic order is undecided, since the lowest states are too close to rank with confidence."]}, "run_times": {"this_property": ["Our DFT code, r²SCAN+rVV10 single point with density of states (12 atoms, 180 k-points, 1,071-point k-mesh for the density of states, spin-polarised): 2.9 min on 16 vCPUs (Intel Xeon)."]}}